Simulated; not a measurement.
{"formula": "Nb2BC", "space_group": "Cmcm", "property": "plasma frequency and Fermi velocity", "method": {"name": "r²SCAN", "program": "The DFT code and BoltzTraP2 26.3.1", "known_error": "In our tests on 28 metals, its plasma frequencies missed the measured ones by 13% in the median and were mostly too high, most of all in the magnets Fe and FeSn, at 1.7 and 2.6 times the measured."}, "notes": ["BoltzTraP2 interpolated the bands from 981 irreducible k-points. The sums over the Fermi surface are at 300 K, without spin–orbit coupling. The plasma frequency is Drude's, unscreened. All electrons are taken to have one mean free path λ, which isn't calculated. Correlations that make electrons heavier are left out."], "structure": {"cell": {"a": 3.223, "b": 18.186, "c": 3.143}, "sites": [["Nb", "4c", 0, 0.0718, 0.25], ["Nb", "4c", 0, 0.3077, 0.25], ["B", "4c", 0, 0.4744, 0.25], ["C", "4c", 0, 0.1894, 0.25]], "relaxed_in": "r²SCAN", "starting_structure": "a calculated one from the Alexandria database"}, "values": {"plasma_frequency_eV": 4.77, "rms_fermi_velocity_1e5_m_per_s": 5.51, "resistivity_times_mean_free_path_1e-16_ohm_m2": 13.0, "lowest_plasma_frequency_eV": 4.5, "highest_plasma_frequency_eV": 4.98, "resistivity_times_mean_free_path_along_best_axis_1e-16_ohm_m2": 12.6, "resistivity_times_mean_free_path_along_worst_axis_1e-16_ohm_m2": 13.6}, "ground_state": {"method": "r²SCAN", "program": "dft", "energy_above_hull_meV_per_atom": 33, "magnetic_order": "none"}, "notes_on_the_results": {"notes": ["The plasma frequency is 4.98 eV along a, 4.81 along c and 4.50 along b, with a root mean square of 4.77. On their own k-mesh, these sums have 0.33 states per eV and atom at the Fermi level.", "The resistivity times λ is 12.6 × 10⁻¹⁶ Ω m² along c, 12.8 along a and 13.6 along b, with a harmonic mean of 13.0."]}, "run_times": {"this_property": ["r²SCAN single point with band energies (8 atoms, 528 k-points, bands at 152 k-points): 13 s on 4 vCPUs (AMD EPYC).", "r²SCAN single point with band energies, 4 runs (8 atoms, 528 k-points): from 6 s (bands at 398 k-points) to 8 s (bands at 981 k-points) on 16 vCPUs (AMD EPYC), summing to 29 s.", "BoltzTraP2, band interpolation and Boltzmann transport, 3 runs (8 atoms, 5 bands): from 7 s (152 irreducible k-points) to 13 s (981 irreducible k-points) on 4 vCPUs (AMD EPYC), summing to 27 s.", "Together these used 10 vCPU-minutes."]}}